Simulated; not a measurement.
{"step": "Ti(N(CH3)2)3* → Ti(N(CH3)2)2* + N(CH3)2*", "face": "Ti₅Si₃(0001)", "about": "Part of a network of reactions for the thermal atomic layer deposition of Ti5Si3 on itself. The slab was cut from the crystal at rev-vdW-DF2's lattice (a = 7.444, c = 5.105 Å), and is 7.7 Å thick, with its lowest 53% of atoms held and Si and Ti outermost. In rev-vdW-DF2 it had the lowest surface energy of 13 endings of 3 low-index faces that aren't polar, each in its smallest cell, at chemical potentials midway between those of the film's equilibria with its two neighbouring solids. It's a magnet in rev-vdW-DF2, with up to 0.3 μB on an atom, and the learned potentials that proposed its structures take no spin. In rev-vdW-DF2's tests of this slab with Cl, CO and an adatom, a finer k-mesh than the energies' moved an energy of adsorption by up to 0.005 eV (0.2%), and more held layers by 0.08 eV (3.8%), where the percentages are of those energies' mean size. The moments lie in the slab's held underside, and the calculated crystal has none. They vary by a few μB a cell with the method and the k-mesh, at little cost in energy. r²SCAN+rVV10 would make the clean slab a stronger magnet, and 10 meV an atom lower than without spin, but that state isn't used.", "method": "Plane-wave PAW DFT in our DFT code. rev-vdW-DF2 made the structures and vibrations, from starts that learned potentials proposed, and r²SCAN+rVV10, optB88-vdW and RPBE are single points on those structures. optB88-vdW is close kin to rev-vdW-DF2, so their agreement shows little, and RPBE has no dispersion, so it binds large fragments too weakly. A star marks what is adsorbed. Each fragment is alone in its cell on a clean face, where a film that grows is crowded and rough. Energies are electronic, with no zero-point energy unless they say so. The slab is Ti54Si36, with its lowest 48 atoms held, in a cell of 1.44 nm² by 25 Å, with a dipole correction. Its k-mesh is 2×2 shifted for structures and 2×2 shifted for energies, which are extrapolated from a Gaussian smearing of 0.2 eV. Each energy had a search for lower electronic states. rev-vdW-DF2's also tested for a magnet, and the other methods have spin only where it found one. Wavenumbers are with the slab held still, so by the reduced mass the stretch of a bond to one of its atoms is too low, by up to about half where that atom is much the lighter. Reactants and products are each at their lowest found, and apart, from runs that aren't among those timed here. Atoms count as bonded within 1.22 times the sum of their covalent radii plus 0.1 Å, and hollows of different stacking aren't told apart.", "search": "The learned potential PET-MAD began 18 scans and 40 guesses with the bonds half made, and refined the lowest, which it also tried at 24 other places. Another learned potential climbed from 32 copies of the lowest tops. DFT tried 3 of the lowest paths, and a lower one may exist. Moves between sites and conformers are taken to be faster than the step. One calculator jumped between all these structures, which is the likely cause of any warning on its trajectory's energy.", "known_errors": ["Against 15 barriers of small molecules on Ru, Rh, Ir and NiAl, derived from measurements (three are those of functionals that match molecular beams, one of them RPBE), the mean absolute error was 0.41 eV (46% of the mean size) in rev-vdW-DF2, 0.50 (55%) in r²SCAN+rVV10, 0.35 (39%) in optB88-vdW and 0.16 (18%) in RPBE. On average rev-vdW-DF2 put the 7 from the gas 0.56 eV (77%) too low, the 5 splittings on the surface 0.29 eV (31%) too low and the 3 recombinations 0.28 eV (22%) too high. In rev-vdW-DF2, 29 differences between them of over 0.2 eV (0.87 on average) were 58% off, and 86% had the right sign. So rev-vdW-DF2 missed our pass mark (0.2 eV and 25%, with differences under 50% off and 85% right in sign). RPBE met it. Trends between faces are barely tested. No measured case had a halogen, a precursor or a large ligand, or was on Mo or a silicide.", "In all 26 whole reactions that were checked against tabulated enthalpies (of metal halides, carbonyls and RuO₄), all four methods put the way from the gaseous precursor to the film too far uphill, by a mean 1.6 to 1.9 eV a molecule (47% to 57% of the mean size). Their spread doesn't show this error, and how it's shared among the steps is unknown.", "A random 162 steps were searched again on PET-MAD alone, about three times as hard and from another seed. In rev-vdW-DF2 its top was over 0.1 eV lower (about 14% of a typical barrier) in 24, and that much higher in 11. Only 10 of the lower ones were converged saddles that lead to the products, and those were at most 0.5 eV lower.", "As a test of the program alone, VASP made r²SCAN+rVV10 single points on the same structures for 1099 steps of smaller fragments without spin. Its barriers differed from our DFT code's by a mean 0.004 eV (0.6% of their mean size), and by at most 0.03."], "outcome": "The top is a saddle that was converged on DFT's forces, with a negative curvature along its mode. DFT relaxations from its two sides gave the structures before and after it. Those could stop at 0.05 eV/Å, so either may be a shelf and no true minimum.", "top_above_the_reactants_eV": {"rev-vdW-DF2": 0.37, "r²SCAN+rVV10": 0.45, "optB88-vdW": 0.41, "RPBE": 0.27, "range": "0.18 eV, 48% of their mean size (0.08 eV without RPBE)"}, "reaction_energy_eV": {"rev-vdW-DF2": -0.43, "r²SCAN+rVV10": -0.45, "optB88-vdW": -0.23, "RPBE": -0.08, "range": "0.37 eV, 124% of their mean size (0.22 eV without RPBE)", "signs": "agree"}, "rates": {"about": "By transition-state theory, at kT/h over the highest in free energy of the top and the two sides, with no tunnelling, diffusion or count of equivalent paths. Where two fragments meet, a constant is per site, and is to be multiplied by both coverages. The adsorbate's atoms vibrate harmonically on a rigid slab, with imaginary modes and those under 50 cm⁻¹ raised to that, which understates the entropy of what is loosely bound.", "°C": [200, 300, 400], "forward": {"rev-vdW-DF2_zero_point_change_to_the_top_eV": -0.07, "rev-vdW-DF2_prefactor_over_the_top_at_300_°C_per_s": "2.0e+13", "log10_rate_constant_per_s": {"rev-vdW-DF2": [10.0, 10.6, 11.0], "r²SCAN+rVV10": [9.2, 9.9, 10.5], "optB88-vdW": [9.6, 10.3, 10.8], "RPBE": [11.0, 11.5, 11.8], "range": [1.8, 1.6, 1.3], "range_without_RPBE": [0.8, 0.7, 0.5]}}, "backward": {"rev-vdW-DF2_zero_point_change_to_the_top_eV": 0.05, "rev-vdW-DF2_prefactor_over_the_top_at_300_°C_per_s": "3.3e+13", "log10_rate_constant_per_s": {"rev-vdW-DF2": [4.3, 6.0, 7.1], "r²SCAN+rVV10": [3.4, 5.2, 6.5], "optB88-vdW": [6.2, 7.5, 8.4], "RPBE": [9.1, 10.0, 10.5], "range": [5.7, 4.8, 4.0], "range_without_RPBE": [2.8, 2.3, 1.9]}}}, "in_rev-vdW-DF2": {"apart": {"Ti(N(CH3)2)3*": "Ti to 3 Si and 4 Ti; N to 1 Ti (×3)", "Ti(N(CH3)2)2*": "Ti to 3 Si and 3 Ti; C to 1 Ti; H to 1 Ti; N to 1 Ti (×2)", "N(CH3)2*": "C to 1 Ti (×2); H to 1 Ti (×2); N to 3 Ti"}, "along_the_path": {"before": {"eV_against_the_top_on_the_structures_mesh": -0.38, "parting_Ti1–N6_Å": 2.19, "bonded": "Ti to 3 Si and 4 Ti; N to 1 Ti (×3)"}, "top": {"eV_against_the_top_on_the_structures_mesh": 0.0, "parting_Ti1–N6_Å": 3.67, "bonded": "Ti to 3 Si and 4 Ti; N to 1 Ti (×3)"}, "after": {"eV_against_the_top_on_the_structures_mesh": -0.62, "parting_Ti1–N6_Å": 4.55, "bonded": "Ti to 3 Si and 3 Ti; C to 1 Ti (×2); H to 1 Ti (×2); N to 3 Ti; N to 1 Ti (×2)"}}, "at_the_top": {"bonds_to_the_slab_Å": {"Ti1–Si(s)": [2.57, 2.84, 2.86], "Ti1–Ti(s)": [2.62, 2.92, 2.96, 3.36], "N6–Ti(s)": [1.97], "N15–Ti(s)": [2.18], "N24–Ti(s)": [2.17]}, "own_bonds_Å": {"C2–N6": 1.45, "N6–C7": 1.47, "Ti1–N15": 2.12, "C11–N15": 1.48, "N15–C16": 1.48, "Ti1–N24": 2.13, "C20–N24": 1.48, "N24–C25": 1.48}, "bader_charge_e": -0.46, "bader_charges_e": {"Ti1": 1.33, "C2": 0.35, "N6": -1.13, "C7": 0.3, "C11": 0.29, "N15": -1.18, "C16": 0.28, "C20": 0.29, "N24": -1.18, "C25": 0.29}, "work_function_eV": {"clean": 4.54, "with_it": 3.53}, "d_band_centre_of_the_bonded_atoms_when_clean_eV": 1.02, "moment_of_the_cell_μB": {"clean": 1.9, "with_it": 1.63}, "largest_move_of_a_slab_atom_Å": 0.32, "wavenumbers_cm-1": "9i 82 83 88 92 101 108 132 148 164 169 170 196 209 212 222 228 251 258 259 265 281 288 292 335 352 360 484 486 496 879 886 905 1004 1006 1015 1049 1061 1063 1076 1079 1098 1106 1108 1109 1184 1189 1202 1359 1371 1377 1386 1397 1403 1408 1410 1415 1417 1422 1425 1432 1434 1441 1442 1445 1449 2832 2853 2857 2858 2859 2870 2882 2900 2902 2905 2908 2914 2923 2977 2981 2992 3011 3032", "structure_Å": "Ti1 0.00 0.00 1.34; C2 2.39 -3.32 2.68; H3 2.81 -4.30 2.95; H4 2.26 -2.73 3.61; H5 3.14 -2.77 2.07; N6 1.13 -3.44 1.96; C7 0.12 -4.03 2.84; H8 0.38 -5.06 3.14; H9 -0.86 -4.07 2.34; H10 0.01 -3.42 3.76; C11 -2.06 1.81 2.88; H12 -1.47 1.83 3.81; H13 -3.12 1.94 3.16; H14 -1.77 2.65 2.25; N15 -1.88 0.52 2.16; C16 -2.39 -0.55 3.05; H17 -3.49 -0.50 3.15; H18 -2.13 -1.54 2.66; H19 -1.96 -0.44 4.07; C20 1.37 2.27 2.93; H21 1.00 1.99 3.94; H22 2.27 2.89 3.06; H23 0.60 2.88 2.44; N24 1.67 1.07 2.12; C25 2.68 0.30 2.89; H26 3.56 0.93 3.10; H27 2.26 -0.03 3.87; H28 3.02 -0.57 2.32; Ti(s) -0.01 -0.27 -1.26; Ti(s) 2.12 1.54 0.06; Ti(s) 0.53 -3.08 0.11; Ti(s) -2.61 0.68 0.11; Si(s) 2.13 -1.11 -0.18; Si(s) -1.77 -1.73 -0.08; Si(s) -0.36 2.03 -0.20"}}, "doubts": ["Some of these results are doubtful; see the notes after them."], "notes_on_the_results": {"doubts": ["Ti(N(CH3)2)3* has no spin in r²SCAN+rVV10, which would make the slab a stronger magnet. Its energy includes rev-vdW-DF2's change with spin less the clean slab's, of -0.04 eV.", "Ti(N(CH3)2)3* had the program's warning on its electronic state: unconfirmed state.", "Ti(N(CH3)2)2* has no spin in r²SCAN+rVV10, which would make the slab a stronger magnet. Its energy includes rev-vdW-DF2's change with spin less the clean slab's, of -0.04 eV.", "Ti(N(CH3)2)2* had the program's warning on its electronic state: unconfirmed state.", "N(CH3)2* has no spin in r²SCAN+rVV10, which would make the slab a stronger magnet. Its energy includes rev-vdW-DF2's change with spin less the clean slab's, of -0.04 eV.", "N(CH3)2* had the program's warning on its electronic state: unconfirmed state.", "The top has no spin in r²SCAN+rVV10, which would make the slab a stronger magnet. Its energy includes rev-vdW-DF2's change with spin less the clean slab's, of -0.04 eV.", "The top had the program's warning on its electronic state: unconfirmed state."]}, "run_times": ["a search for a fragment's poses with the learned potential PET-MAD (118 atoms): 1,038 s on 16 vCPUs (AMD EPYC).", "a search for a step's saddles with the learned potential PET-MAD (118 atoms): 1,873 s on 16 vCPUs (Intel Xeon).", "rev-vdW-DF2 search for a saddle and its ends in our DFT code, with the learned potential PET-MAD choosing the steps (118 atoms): 15,299 s on 16 vCPUs (Intel Xeon).", "rev-vdW-DF2 relaxation of a slab in our DFT code (90 atoms): 550 s on 16 vCPUs (Intel Xeon).", "rev-vdW-DF2 single point on a slab in our DFT code, with a search for lower electronic states, 5 runs (90 to 118 atoms): 33 to 2,634 s each on 16 vCPUs (AMD EPYC, Intel Xeon).", "r²SCAN+rVV10 single point on a slab in our DFT code, with a search for lower electronic states, 2 runs (90 to 118 atoms): 212 to 279 s each on 16 vCPUs (AMD EPYC, Intel Xeon).", "optB88-vdW single point on a slab in our DFT code, with a search for lower electronic states, 2 runs (90 to 118 atoms): 714 to 1,746 s each on 16 vCPUs (AMD EPYC, Intel Xeon).", "RPBE single point on a slab in our DFT code, with a search for lower electronic states, 2 runs (90 to 118 atoms): 1,173 to 1,398 s each on 16 vCPUs (AMD EPYC, Intel Xeon).", "searches for saddles and their ends with a learned potential, and not DFT (118 atoms): 34 s on one shared H100.", "rev-vdW-DF2 force constants of an adsorbate by finite differences in our DFT code, 5 runs (118 atoms): 1,638 to 6,384 s each on 16 vCPUs (AMD EPYC, Intel Xeon)."]}